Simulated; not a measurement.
{"formula": "TiPt3Ga", "space_group": "C2/c", "property": "optical response and colour of a metal", "method": {"name": "r²SCAN", "program": "dft", "known_error": "In our tests on 21 metals, its reflectance near 633 nm missed the measured one by 4 percentage points in the median, but by 19 to 28 in copper, TiN and AuAl₂, and in an earlier test by 38 in VN."}, "notes": ["The spectrum is that of independent particles, without local fields or spin–orbit coupling. The free electrons' damping isn't calculated, but taken as 0.1 eV. The transitions between bands are smeared by 0.1 eV, and their lifetimes, which would smooth peaks and dips, are left out.", "A reflectance is a flat surface's at normal incidence, and the colour is that of its mirror reflection in daylight. They and ε are means over polarisations. The film is free-standing and has that mean ε, and the sunlight is AM1.5G. The sphere is far smaller than the wavelength, and a value for a range is a mean over photon energy. The dip is the lowest clear local minimum from 390 to 750 nm, and its place is only rough.", "The lowest plasmon is taken as the first energy at which ε₁ rises through zero with an ε₂ under 2, or under 5 if that zero is sharp. The strongest peak of energy loss can lie far higher. Over 8 eV ε₁ often grazes zero, so the plasmon can be many eV wide, and another zero could have counted. Its energy hasn't been tested against measurement."], "structure": {"cell": {"a": 4.635, "b": 14.511, "c": 4.633, "beta": 105.19}, "sites": [["Ti", "4e", 0, 0.1456, 0.25], ["Pt", "4e", 0, 0.5596, 0.25], ["Pt", "4e", 0, 0.7507, 0.25], ["Pt", "4e", 0, 0.9442, 0.25], ["Ga", "4e", 0, 0.3564, 0.25]], "relaxed_in": "r²SCAN", "starting_structure": "a calculated one from the Alexandria database"}, "values": {"unscreened_plasma_energy_of_free_electrons_eV": 3.56, "least_unscreened_plasma_energy_over_polarisations_eV": 2.47, "polarisation_of_plasmon_and_onset": "in the direction in which the crystal conducts best", "lowest_plasmon_eV": 13.45, "interband_onset_eV": null, "reflectance_percent": {"450 nm": 53, "550 nm": 54, "633 nm": 56, "650 nm": 57}, "permittivity_at_633_nm": {"ε1": 5.0, "ε2": 28}, "dip_in_reflectance": {"wavelength_nm": 420, "reflectance_percent": 52}, "interband_ε2": {"0.5 eV": 56, "0.75 eV": 37, "1 eV": 35, "1.25 eV": 30, "1.5 eV": 26, "2 eV": 27, "3 eV": 20, "5 eV": 9.7}, "colour_CIELAB": {"L*": 79, "a*": 1, "b*": 1, "C*": 2}, "sunlight_absorbed_by_an_opaque_piece_percent": 43, "daylight_through_a_10_nm_film_percent": 18, "width_of_hyperbolic_range_eV": 0.0, "absorption_of_a_small_sphere_in_water_um2_per_um3": {"400 to 700 nm": 11, "700 to 1350 nm": 4.0}, "mean_interband_ε2_from_800_to_2500_nm": 34}, "ground_state": {"method": "r²SCAN", "program": "dft", "energy_above_hull_meV_per_atom": 37, "magnetic_order": "none"}, "notes_on_the_results": {"notes": ["The free electrons' plasma energy is 3.56 eV (4.6 at 33° from a, 3.3 at 48° from c and 2.5 along b). The plasmon is given for light polarised in the direction in which the crystal conducts best. That polarisation's ε₁ first rises through zero at 1.40 eV, but with an ε₂ of 22 that is too damped to count as a plasmon. The lowest zero that is sharp, or has little loss, is the plasmon at 13.45 eV.", "For light polarised in the direction in which the crystal conducts best, the ε₂ of the transitions between bands is already over 1 at 0.3 eV, the lowest energy that is looked at, so no onset is given. A clear window, in which it stays under 1 just above the plasmon, is looked for only where the plasmon lies under 5 eV.", "At 633 nm, depending on the polarisation, the reflectance runs from 53 to 59%, a contrast of 6 points.", "The absorption of a small sphere of it in water has no strong, clear peak between 0.5 and 5 eV, but rises to 55 μm² per μm³ by 5 eV. The sphere's plasmon needs ε₁ near −3.5 and a small ε₂.", "From 0.3 eV, the lowest energy that is looked at, to 1.39 eV, ε₁ is negative for one polarisation and positive for another, and that is the widest of several such stretches. But to count as hyperbolic it has to be larger in size than ε₂ in both, and no such range is 0.05 eV wide. Within that stretch it comes nearest at 0.36 eV, where ε is −121 + 108i at 34° from a and 33 + 73i along b."]}, "run_times": {"this_property": ["r²SCAN single point with independent-particle optics (10 atoms, 450 k-points, 167 bands, k·p interpolation between the k-points): 87 s on 16 vCPUs (AMD EPYC)."]}}